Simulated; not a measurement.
{"subject": "a clean grain boundary", "material": "Al (fcc)", "boundary": "Σ41 (540)[001] symmetric tilt boundary", "method": "Plane-wave PAW DFT in our DFT code, at 0 K, without vibrations or spin–orbit coupling. The cell is a periodic bicrystal of 88 atoms, with two equivalent boundaries about 14 Å apart. r²SCAN relaxed its atoms (to 0.01 eV/Å, from a shaken start in place of the program's test for saddles) and its third vector, with the other two held at r²SCAN's bulk lattice. The boundary's energy is the bicrystal's excess over the perfect crystal, on the same k-points in the plane. The work of separation is the energy to part one boundary into two faces in the same repeat, so it has no plastic work and no larger reconstruction. The faces are as the cut leaves them, and may keep part of the boundary. r²SCAN relaxed the faces on a coarser mesh, and their energy is on the bicrystal's. The values in PBEsol and RPBE are single points on r²SCAN's structures, scaled evenly to each method's own bulk volume. The bicrystal's mesh has 285 k-points, a Gaussian smearing of 0.15 eV is extrapolated to none, and the smooth cutoff's middle is 450 eV in r²SCAN, 450 eV in PBEsol and 450 eV in RPBE. The search for lower electronic states was on for these energies.", "search": "Potentials only proposed the structures. 1,165 trials, many with annealing, varied the grains' slide and the boundary's number of atoms, in repeats of up to 2 coincidence cells. Most ran on the learned potential NEP89, and the learned potential PET-MAD ranked the best. The first two searches, which were independent, ended on the same energy. r²SCAN relaxed 5 candidates, and this is the lowest that ended soundly, or the simplest within 0.003 J/m² plus 0.7% of it. The cut is the weakest that the potential found among 75 flat and wavy ones, with the two weakest compared in r²SCAN.", "lab_check": "This sort missed its lab check, of clean boundaries in metals. The median of three of our higher-energy boundaries stood for a polycrystal. The energies were measured hot, and ours are at 0 K. Works of separation are unchecked.", "our_tests": "These are of samples from all our crystals. Of 62 boundaries searched again, about three times as long and from other seeds, 4 fell by 3 to 5% in energy and no other by over 1%. In 30, grains 1.7 times as thick changed the energy by 1.3% on average (at most 6.5%), and the excess volume by 0.03 Å (10% of its mean). Relaxing 13 again, with no symmetry and the program's own tolerances and test for saddles, left 12 within 0.5%, while one grain of the other transformed. On six, VASP's r²SCAN was within 3% of our DFT code's in the work of separation, and in the energy within 4%, or 0.003 J/m² for a twin of 0.02.", "geometry": {"relation": "The upper grain is the lower one turned by 180° about the boundary's normal.", "disorientation_deg": 12.7, "lower_grain's_directions": {"x": "[001]", "y": "[4-50]"}, "r²SCAN_lattice_constants_A": [3.995, 3.995, 3.995], "in_series": ["symmetric tilt about [001], at 77.3° (the tilt angle, which is 0° on (100))"]}, "boundary_energy_J_m2": {"r²SCAN": 0.469, "PBEsol": 0.395, "RPBE": 0.353}, "work_of_separation_J_m2": {"r²SCAN": 1.82, "PBEsol": 1.98, "RPBE": 1.51}, "agreement": "The methods agree on the sign of the boundary's energy, and span 25% of r²SCAN's value. The methods agree on the sign of the work of separation, and span 26% of r²SCAN's value.", "r²SCAN_plain_faces": {"about": "r²SCAN relaxed the perfect crystal's slab, 14 Å thick or more and in its smallest repeat, at the flat cut on this plane that the potential found weakest. Where the grains' planes differ, it's the mean of their two slabs. The work to those faces is the work of that cleaving less the boundary's energy.", "work_of_cleaving_the_perfect_crystal_J_m2": 2.25, "work_of_separation_to_those_faces_J_m2": 1.78}, "r²SCAN_form": {"about": "A bond joins atoms within 3.41 Å. An atom is disturbed if its nearest shells, of twelve or more atoms, lie, as a root mean square, over a tenth of the shortest bond from their places in either grain. A hole's radius is the distance from its middle to the nearest nucleus. Counts are for one boundary.", "excess_volume_A3_per_A2": 0.29, "repeat_in_coincidence_cells": 1, "repeat's_area_A2": 51.1, "the_boundary's_plane_is": "a mirror", "disturbed_atoms_per_nm2": 13.7, "net_bonds_missing_per_nm2": 5.9, "bonds_cut_in_separation_per_nm2": 48.9, "shortest_distances_A": {"bicrystal": {"Al–Al": 2.54}, "bulk": {"Al–Al": 2.82}}, "roomiest_hole's_radius_A": {"bicrystal": 2.27, "bulk": 2.0}}, "r²SCAN_sites": {"about": "The 12 most disturbed of the boundary's unlike sites, and then the bulk's.", "columns": ["element", "height_over_the_boundary_A", "in_each_repeat", "bonds", "shortest_bond_A", "mean_bond_A", "voronoi_volume_A3"], "rows": [["Al", 1.27, 2, 10, 2.54, 2.74, 15.8], ["Al", 0.0, 1, 13, 2.9, 3.05, 19.9], ["Al", 2.11, 2, 11, 2.69, 2.86, 17.5], ["Al", 0.0, 1, 11, 2.7, 2.78, 16.1], ["Al", 0.0, 1, 12, 2.83, 2.88, 16.9], ["Al", 0.0, 1, 12, 2.81, 2.83, 16.0], ["Al", 1.49, 2, 12, 2.72, 2.91, 17.4], ["Al", 3.27, 2, 12, 2.75, 2.88, 16.7], ["Al", 1.42, 2, 12, 2.8, 2.85, 16.3], ["Al", 1.39, 2, 12, 2.77, 2.81, 15.7], ["Al", 3.89, 2, 12, 2.64, 2.82, 15.8], ["Al", 2.69, 2, 12, 2.7, 2.81, 15.6], ["Al", "bulk", null, 12, 2.82, 2.82, 15.9]]}, "r²SCAN_other_forms": [{"repeat_in_coincidence_cells": 2, "boundary_energy_J_m2": 0.478, "excess_volume_A3_per_A2": 0.29}, {"repeat_in_coincidence_cells": 2, "boundary_energy_J_m2": 0.52, "excess_volume_A3_per_A2": 0.31}], "r²SCAN_structure": {"about": "The relaxed bicrystal, in Cartesian Å. One boundary lies at z = 14.02, and the other at about 0.", "cell": [[3.995, 0.0, 0.0], [1.997, 12.789, 0.0], [0.0, 0.0, 28.035]], "atoms": ["Al 1.00 4.21 0.00", "Al 4.99 7.06 0.00", "Al 4.99 9.96 0.00", "Al 3.00 0.16 0.00", "Al 3.00 2.76 1.27", "Al 3.00 5.60 1.39", "Al 3.00 8.45 1.42", "Al 3.00 11.30 1.49", "Al 1.00 1.16 2.11", "Al 1.00 4.03 2.69", "Al 4.99 6.90 2.81", "Al 4.99 9.73 2.91", "Al 4.99 12.46 3.27", "Al 3.00 2.44 3.89", "Al 3.00 5.32 4.14", "Al 3.00 8.16 4.28", "Al 3.00 10.93 4.52", "Al 1.00 0.90 4.98", "Al 1.00 3.72 5.41", "Al 4.99 6.57 5.61", "Al 4.99 9.38 5.80", "Al 4.99 12.17 6.17", "Al 3.00 2.15 6.65", "Al 3.00 4.98 6.92", "Al 3.00 7.81 7.10", "Al 3.00 10.64 7.37", "Al 1.00 0.62 7.85", "Al 1.00 3.40 8.22", "Al 1.00 6.22 8.41", "Al 4.99 9.07 8.60", "Al 4.99 11.89 9.04", "Al 3.00 1.86 9.50", "Al 3.00 4.63 9.74", "Al 3.00 7.47 9.88", "Al 3.00 10.35 10.13", "Al 1.00 0.33 10.75", "Al 1.00 3.06 11.11", "Al 1.00 5.89 11.21", "Al 4.99 8.75 11.33", "Al 4.99 11.63 11.91", "Al 3.00 1.49 12.53", "Al 3.00 4.34 12.60", "Al 3.00 7.19 12.63", "Al 3.00 10.03 12.75", "Al 4.99 8.58 14.02", "Al 1.00 5.73 14.02", "Al 1.00 2.83 14.02", "Al 3.00 12.63 14.02", "Al 3.00 10.03 15.29", "Al 3.00 7.19 15.40", "Al 3.00 4.34 15.44", "Al 3.00 1.49 15.51", "Al 4.99 11.63 16.13", "Al 4.99 8.75 16.71", "Al 1.00 5.89 16.83", "Al 1.00 3.06 16.93", "Al 1.00 0.33 17.29", "Al 3.00 10.35 17.91", "Al 3.00 7.47 18.16", "Al 3.00 4.63 18.29", "Al 3.00 1.86 18.53", "Al 4.99 11.89 19.00", "Al 4.99 9.07 19.43", "Al 1.00 6.22 19.63", "Al 1.00 3.40 19.82", "Al 1.00 0.62 20.19", "Al 3.00 10.64 20.66", "Al 3.00 7.81 20.94", "Al 3.00 4.98 21.12", "Al 3.00 2.15 21.39", "Al 4.99 12.17 21.87", "Al 4.99 9.38 22.23", "Al 4.99 6.57 22.43", "Al 1.00 3.72 22.62", "Al 1.00 0.90 23.06", "Al 3.00 10.93 23.52", "Al 3.00 8.16 23.76", "Al 3.00 5.32 23.89", "Al 3.00 2.44 24.14", "Al 4.99 12.46 24.76", "Al 4.99 9.73 25.13", "Al 4.99 6.90 25.23", "Al 1.00 4.03 25.34", "Al 1.00 1.16 25.92", "Al 3.00 11.30 26.54", "Al 3.00 8.45 26.61", "Al 3.00 5.60 26.65", "Al 3.00 2.76 26.77"]}, "run_times": ["search for the boundary's low forms, on the learned potential NEP89 (in LAMMPS) and the learned potential PET-MAD, 2 runs: 430 to 466 s each on 16 vCPUs (Intel Xeon).", "r²SCAN relaxation of the bulk, in our DFT code (1 atoms): 8 s on 16 vCPUs (AMD EPYC).", "r²SCAN relaxation of one form of the boundary, with single points of it and of the perfect crystal, in our DFT code, 2 runs (88 atoms): 601 to 1,235 s each on 16 vCPUs (Intel Xeon).", "r²SCAN relaxation of one form of the boundary, with single points of it and of the perfect crystal, in our DFT code, 3 runs (176 to 182 atoms): 90 to 157 s each on 32 vCPUs (AMD EPYC).", "r²SCAN single points of the bicrystal and the perfect crystal, in our DFT code (88 atoms): 440 s on 16 vCPUs (Intel Xeon).", "search for the weakest cut, on the learned potential PET-MAD (88 atoms): 68 s on 16 vCPUs (AMD EPYC).", "r²SCAN relaxation and single point of the cleaved cell, in our DFT code, 2 runs (88 atoms): 351 to 354 s each on 32 vCPUs (AMD EPYC 9755).", "PBEsol relaxation of the bulk, in our DFT code (1 atoms): 8 s on 16 vCPUs (AMD EPYC).", "PBEsol single points of the bicrystal and the perfect crystal, in our DFT code (88 atoms): 200 s on 16 vCPUs (AMD EPYC).", "PBEsol single point of the cleaved cell, in our DFT code (88 atoms): 207 s on 32 vCPUs (AMD EPYC 9755).", "RPBE relaxation of the bulk, in our DFT code (1 atoms): 9 s on 16 vCPUs (AMD EPYC).", "RPBE single points of the bicrystal and the perfect crystal, in our DFT code (88 atoms): 202 s on 16 vCPUs (AMD EPYC).", "RPBE single point of the cleaved cell, in our DFT code (88 atoms): 258 s on 32 vCPUs (AMD EPYC 9755).", "r²SCAN single points of the bicrystal and the perfect crystal, in our DFT code, 2 runs (176 to 182 atoms): 292 to 346 s each on 32 vCPUs (AMD EPYC 9755, Intel Xeon).", "search for the perfect crystal's weakest flat cut, on the learned potential PET-MAD (45 atoms): 30 s on 8 vCPUs (AMD EPYC).", "r²SCAN relaxation and single point of the cleaved cell, in our DFT code (45 atoms): 82 s on 16 vCPUs (AMD EPYC)."]}